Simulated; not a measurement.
{"formula": "C12H12CdN4O5S", "space_group": "P-1", "property": "Bader charges", "method": {"name": "r²SCAN+rVV10, with Bader's analysis of the density", "program": "our DFT code", "known_error": "In our tests on over 100 crystals, our DFT code's and VASP's mean charges of an element differed by 0.01 e in the median, and by about 0.3 e at most, in perchlorates, where our DFT code's match a calculation with all the electrons."}, "notes": ["Sites are numbered by element in the order of the structure's list, and are given only where an element's atoms differ by 0.05 e or more.", "A Bader charge is not an oxidation state: in a salt it's usually smaller, and in an alloy it also counts how the atoms share the space.", "Our own script averages the atoms' charges, and gives any maximum of the density on a bond between two like atoms of a non-metal or metalloid to those atoms.", "The remaining notes are on the crystal's structure and ground state.", "The gap in r²SCAN+rVV10 is typically 20 to 30% too narrow, by our tests."], "values": {"mean_charges_e": {"Cd": 1.35, "C": 0.56, "O": -1.27, "N": -1.34, "H": 0.27, "S": 0.3}, "charges_of_unlike_sites_e": {"C1": 1.08, "C2": 0.38, "C3": 1.75, "C4": -0.24, "C5": 1.72, "C6": -0.24, "C7": 0.37, "C8": 0.01, "C9": 0.01, "C10": 0.43, "C11": 1.06, "C12": 0.43, "N1": -1.37, "N2": -1.36, "N3": -1.31, "N4": -1.31, "H1": 0.55, "H2": 0.54, "H3": 0.12, "H4": 0.11, "H5": 0.65, "H6": 0.64, "H7": 0.1, "H8": 0.13, "H9": 0.11, "H10": 0.15, "H11": 0.1, "H12": 0.09}, "mean_basin_volumes_Å3": {"Cd": 15.3, "C": 9.7, "O": 17.3, "N": 14.4, "H": 4.9, "S": 24.8}}, "structure": {"cell": {"a": 7.525, "b": 10.51, "c": 10.694, "alpha": 103.72, "beta": 101.75, "gamma": 107.35}, "sites": [["Cd", "2i", 0.2168, 0.1329, 0.2398], ["C", "2i", 0.0277, 0.156, 0.4944], ["C", "2i", 0.1965, 0.5387, 0.6404], ["C", "2i", 0.1969, 0.3448, 0.0995], ["C", "2i", 0.2303, 0.4863, 0.0863], ["C", "2i", 0.2581, 0.8745, 0.161], ["C", "2i", 0.2638, 0.733, 0.1162], ["C", "2i", 0.275, 0.2203, 0.6753], ["C", "2i", 0.3011, 0.5359, -0.009], ["C", "2i", 0.3221, 0.6767, 0.0088], ["C", "2i", 0.3408, 0.2227, 0.5652], ["C", "2i", 0.3178, 0.7692, 0.7268], ["C", "2i", 0.3877, 0.588, 0.6435], ["O", "2i", 0.1121, 0.9864, 0.8633], ["O", "2i", 0.1494, 0.3235, 0.2031], ["O", "2i", 0.2184, 0.9131, 0.2702], ["O", "2i", 0.2234, 0.2565, 0.0116], ["O", "2i", 0.2929, 0.9545, 0.0903], ["N", "2i", 0.0766, 0.1785, 0.6279], ["N", "2i", 0.1546, 0.6549, 0.6926], ["N", "2i", 0.185, 0.183, 0.4528], ["N", "2i", 0.4618, 0.7322, 0.6976], ["H", "2i", 0.0235, 0.8421, 0.3195], ["H", "2i", 0.0295, 0.6543, 0.7176], ["H", "2i", 0.121, 0.8827, 0.5686], ["H", "2i", 0.0895, 0.4338, 0.6069], ["H", "2i", 0.1462, 0.0862, 0.913], ["H", "2i", 0.1675, 0.9518, 0.9335], ["H", "2i", 0.3362, 0.4712, 0.9122], ["H", "2i", 0.3486, 0.2434, 0.7802], ["H", "2i", 0.3814, 0.7379, 0.9488], ["H", "2i", 0.3282, 0.8749, 0.7749], ["H", "2i", 0.477, 0.5304, 0.6132], ["H", "2i", 0.4877, 0.2493, 0.559], ["S", "2i", 0.1892, 0.6135, 0.1977]], "relaxed_in": "r²SCAN+rVV10", "starting_structure": "a measured one from the Crystallography Open Database"}, "ground_state": {"method": "r²SCAN+rVV10", "program": "our DFT code", "energy_above_hull_meV_per_atom": 203, "magnetic_order": "none"}, "notes_on_the_results": {"notes": ["The basins leave out 4% of the cell, where the density is under 0.001 electrons per bohr³.", "The remaining notes are on the crystal's structure and ground state.", "Its volume ends 5% smaller than in the measured structure from which it began. The calculation leaves out thermal and zero-point expansion."]}, "run_times": {"this_property": ["Our DFT code, r²SCAN+rVV10 single point with Bader charges (70 atoms, 60 k-points): 72 s on 16 vCPUs (AMD EPYC)."]}}